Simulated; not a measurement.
{"series": "A molecule breaks one of a surface atom's bonds (the etchant: HF; the surface: amorphous Si₂N₂O with 1.7 NH₂, 3.4 OH and 3.4 NH per nm²; the site: 2; the bond: to NH₂; the atom's end groups: (NH₂); the atom's bonds to the solid: 3)", "what_changes": "the proton's relay", "about": "These values are gathered from the members' own records, and the series may have further members that aren't given here. A pair of members is compared in the methods that have both. The methods disagree on it if two put it in opposite orders, each by more than any stated margin, and it's otherwise too close to tell if one is within that margin. Signs are counted likewise. A percentage is null where the mean size is within the margin. Agreement between methods doesn't show that they're right.", "quantities": [{"quantity": "the barrier from the lowest earlier minimum on the surface to the saddle, in eV", "methods_and_checks": ["Plane-wave PAW DFT on slabs in VASP 6.6.1, with no zero-point terms. A learned potential proposed the structures, r²SCAN+rVV10 converged them, and any other method is a single point on those. Where 17 saddles from the same search were set against experiments, mostly for small molecules on silicon and metals, r²SCAN+rVV10's energy from the gas was off by 0.38 eV on average (70% of their mean size), and too low in 16. Against seven measured activation energies of eliminations from silanes, halodisilanes and germanes in the gas, r²SCAN+rVV10 with zero-point terms was off by 0.18 eV on average (8%), and missed our mark on the changes between like reactions (0.28 eV off, or about 100% of their mean size). On those molecules ωB97M-V (7%) and CCSD(T) (5%) met our marks. The highest step of one atom's removal didn't predict the measured activation energies of eight whole etches of Si and SiO₂, and missed our mark. Three of those, all by halogens or their atoms, had a stage for which no path to a stable product was found, and the other five were off by 0.8 eV on average (about 80%). These checks, and any counts of repeated searches, are from calculations in our DFT code, another code. The quickest 26 of 28 steps that were searched afresh in both codes had the same sort of outcome, though in one a search found only a part of the path. Their r²SCAN+rVV10 barriers and other energies differed by a mean 0.018 eV (under 2%), and by at most 0.05 eV but for two reaction energies (0.13 and 0.28 eV), whose searches probably found different products. The other 2 weren't compared. RPBE has no dispersion term, so can put a state that dispersion binds, as it does a large adsorbed molecule, far too high. The methods' agreement is therefore also counted without it."], "members": [{"member": "HF", "note": "Only a later part of the step has a saddle."}, {"member": "H₂O", "note": "Its own record lists a doubt.", "r²SCAN+rVV10": 0.65, "HSE06-D3(BJ)": 0.78, "rev-vdW-DF2": 0.66, "RPBE": 0.89}, {"member": "NH₃", "note": "Only a later part of the step has a saddle. In its adsorbed complex a proton is shared or has passed to a base."}, {"member": "a group of the surface", "note": "Its own record lists a doubt.", "r²SCAN+rVV10": 0.7, "HSE06-D3(BJ)": 0.8, "rev-vdW-DF2": 0.72, "RPBE": 1.0}, {"member": "none", "note": "Its own record lists a doubt.", "r²SCAN+rVV10": 0.58, "HSE06-D3(BJ)": 0.68, "rev-vdW-DF2": 0.56, "RPBE": 0.74}], "agreement": {"margin": 0.03, "all methods but RPBE": {"on_each_member's_sign": {"agree": 3, "disagree": 0}, "on_each_pair's_order": {"agree": 2, "disagree": 0, "too_close_to_tell": 1}}, "all methods": {"on_each_member's_sign": {"agree": 3, "disagree": 0}, "on_each_pair's_order": {"agree": 2, "disagree": 0, "too_close_to_tell": 1}}, "HSE06-D3(BJ) against r²SCAN+rVV10": {"on_each_member's_sign": {"agree": 3, "disagree": 0}, "on_each_pair's_order": {"agree": 2, "disagree": 0, "too_close_to_tell": 1}, "mean_difference": 0.11, "mean_absolute_difference_as_percent_of_the_mean_size": 17.1, "mean_absolute_difference_in_changes_between_members_as_percent_of_their_mean_size": 25.0}, "rev-vdW-DF2 against r²SCAN+rVV10": {"on_each_member's_sign": {"agree": 3, "disagree": 0}, "on_each_pair's_order": {"agree": 3, "disagree": 0}, "mean_difference": 0.00333, "mean_absolute_difference_as_percent_of_the_mean_size": 2.6, "mean_absolute_difference_in_changes_between_members_as_percent_of_their_mean_size": 33.3}, "RPBE against r²SCAN+rVV10": {"on_each_member's_sign": {"agree": 3, "disagree": 0}, "on_each_pair's_order": {"agree": 3, "disagree": 0}, "mean_difference": 0.233, "mean_absolute_difference_as_percent_of_the_mean_size": 36.3, "mean_absolute_difference_in_changes_between_members_as_percent_of_their_mean_size": 116.7}}}, {"quantity": "the largest rise on the whole way from the reactants to the products, any desorption included, in eV", "methods_and_checks": ["Plane-wave PAW DFT on slabs in VASP 6.6.1, with no zero-point terms. A learned potential proposed the structures, r²SCAN+rVV10 converged them, and any other method is a single point on those. Where 17 saddles from the same search were set against experiments, mostly for small molecules on silicon and metals, r²SCAN+rVV10's energy from the gas was off by 0.38 eV on average (70% of their mean size), and too low in 16. Against seven measured activation energies of eliminations from silanes, halodisilanes and germanes in the gas, r²SCAN+rVV10 with zero-point terms was off by 0.18 eV on average (8%), and missed our mark on the changes between like reactions (0.28 eV off, or about 100% of their mean size). On those molecules ωB97M-V (7%) and CCSD(T) (5%) met our marks. The highest step of one atom's removal didn't predict the measured activation energies of eight whole etches of Si and SiO₂, and missed our mark. Three of those, all by halogens or their atoms, had a stage for which no path to a stable product was found, and the other five were off by 0.8 eV on average (about 80%). These checks, and any counts of repeated searches, are from calculations in our DFT code, another code. The quickest 26 of 28 steps that were searched afresh in both codes had the same sort of outcome, though in one a search found only a part of the path. Their r²SCAN+rVV10 barriers and other energies differed by a mean 0.018 eV (under 2%), and by at most 0.05 eV but for two reaction energies (0.13 and 0.28 eV), whose searches probably found different products. The other 2 weren't compared. RPBE has no dispersion term, so can put a state that dispersion binds, as it does a large adsorbed molecule, far too high. The methods' agreement is therefore also counted without it."], "members": [{"member": "HF", "note": "Only a later part of the step has a saddle."}, {"member": "H₂O", "note": "Its own record lists a doubt. It includes the relay's own desorption.", "r²SCAN+rVV10": 1.25, "HSE06-D3(BJ)": 1.22, "rev-vdW-DF2": 1.19, "RPBE": 0.89}, {"member": "NH₃", "note": "Only a later part of the step has a saddle. In its adsorbed complex a proton is shared or has passed to a base."}, {"member": "a group of the surface", "note": "Its own record lists a doubt.", "r²SCAN+rVV10": 0.7, "HSE06-D3(BJ)": 0.8, "rev-vdW-DF2": 0.72, "RPBE": 1.0}, {"member": "none", "note": "Its own record lists a doubt.", "r²SCAN+rVV10": 0.58, "HSE06-D3(BJ)": 0.68, "rev-vdW-DF2": 0.56, "RPBE": 0.74}], "agreement": {"margin": 0.03, "all methods but RPBE": {"on_each_member's_sign": {"agree": 3, "disagree": 0}, "on_each_pair's_order": {"agree": 3, "disagree": 0}}, "all methods": {"on_each_member's_sign": {"agree": 3, "disagree": 0}, "on_each_pair's_order": {"agree": 2, "disagree": 1}}, "HSE06-D3(BJ) against r²SCAN+rVV10": {"on_each_member's_sign": {"agree": 3, "disagree": 0}, "on_each_pair's_order": {"agree": 3, "disagree": 0}, "mean_difference": 0.0567, "mean_absolute_difference_as_percent_of_the_mean_size": 9.1, "mean_absolute_difference_in_changes_between_members_as_percent_of_their_mean_size": 19.4}, "rev-vdW-DF2 against r²SCAN+rVV10": {"on_each_member's_sign": {"agree": 3, "disagree": 0}, "on_each_pair's_order": {"agree": 3, "disagree": 0}, "mean_difference": -0.02, "mean_absolute_difference_as_percent_of_the_mean_size": 4.0, "mean_absolute_difference_in_changes_between_members_as_percent_of_their_mean_size": 11.9}, "RPBE against r²SCAN+rVV10": {"on_each_member's_sign": {"agree": 3, "disagree": 0}, "on_each_pair's_order": {"agree": 2, "disagree": 1}, "mean_difference": 0.0333, "mean_absolute_difference_as_percent_of_the_mean_size": 32.4, "mean_absolute_difference_in_changes_between_members_as_percent_of_their_mean_size": 98.5}}}, {"quantity": "the saddle's energy from the gas, in eV", "methods_and_checks": ["Plane-wave PAW DFT on slabs in VASP 6.6.1, with no zero-point terms. A learned potential proposed the structures, r²SCAN+rVV10 converged them, and any other method is a single point on those. Where 17 saddles from the same search were set against experiments, mostly for small molecules on silicon and metals, r²SCAN+rVV10's energy from the gas was off by 0.38 eV on average (70% of their mean size), and too low in 16. Against seven measured activation energies of eliminations from silanes, halodisilanes and germanes in the gas, r²SCAN+rVV10 with zero-point terms was off by 0.18 eV on average (8%), and missed our mark on the changes between like reactions (0.28 eV off, or about 100% of their mean size). On those molecules ωB97M-V (7%) and CCSD(T) (5%) met our marks. The highest step of one atom's removal didn't predict the measured activation energies of eight whole etches of Si and SiO₂, and missed our mark. Three of those, all by halogens or their atoms, had a stage for which no path to a stable product was found, and the other five were off by 0.8 eV on average (about 80%). These checks, and any counts of repeated searches, are from calculations in our DFT code, another code. The quickest 26 of 28 steps that were searched afresh in both codes had the same sort of outcome, though in one a search found only a part of the path. Their r²SCAN+rVV10 barriers and other energies differed by a mean 0.018 eV (under 2%), and by at most 0.05 eV but for two reaction energies (0.13 and 0.28 eV), whose searches probably found different products. The other 2 weren't compared. RPBE has no dispersion term, so can put a state that dispersion binds, as it does a large adsorbed molecule, far too high. The methods' agreement is therefore also counted without it."], "members": [{"member": "HF", "note": "Only a later part of the step has a saddle."}, {"member": "H₂O", "note": "Its own record lists a doubt.", "r²SCAN+rVV10": -1.07, "HSE06-D3(BJ)": -0.8, "rev-vdW-DF2": -0.98, "RPBE": -0.01}, {"member": "NH₃", "note": "Only a later part of the step has a saddle. In its adsorbed complex a proton is shared or has passed to a base."}, {"member": "a group of the surface", "note": "Its own record lists a doubt.", "r²SCAN+rVV10": -0.29, "HSE06-D3(BJ)": -0.12, "rev-vdW-DF2": -0.22, "RPBE": 0.39}, {"member": "none", "note": "Its own record lists a doubt.", "r²SCAN+rVV10": -0.41, "HSE06-D3(BJ)": -0.24, "rev-vdW-DF2": -0.38, "RPBE": 0.13}], "agreement": {"margin": 0.03, "all methods but RPBE": {"on_each_member's_sign": {"agree": 3, "disagree": 0}, "on_each_pair's_order": {"agree": 3, "disagree": 0}}, "all methods": {"on_each_member's_sign": {"agree": 0, "disagree": 2, "too_close_to_tell": 1}, "on_each_pair's_order": {"agree": 3, "disagree": 0}}, "HSE06-D3(BJ) against r²SCAN+rVV10": {"on_each_member's_sign": {"agree": 3, "disagree": 0}, "on_each_pair's_order": {"agree": 3, "disagree": 0}, "mean_difference": 0.203, "mean_absolute_difference_as_percent_of_the_mean_size": 34.5, "mean_absolute_difference_in_changes_between_members_as_percent_of_their_mean_size": 12.8}, "rev-vdW-DF2 against r²SCAN+rVV10": {"on_each_member's_sign": {"agree": 3, "disagree": 0}, "on_each_pair's_order": {"agree": 3, "disagree": 0}, "mean_difference": 0.0633, "mean_absolute_difference_as_percent_of_the_mean_size": 10.7, "mean_absolute_difference_in_changes_between_members_as_percent_of_their_mean_size": 7.7}, "RPBE against r²SCAN+rVV10": {"on_each_member's_sign": {"agree": 0, "disagree": 2, "too_close_to_tell": 1}, "on_each_pair's_order": {"agree": 3, "disagree": 0}, "mean_difference": 0.76, "mean_absolute_difference_as_percent_of_the_mean_size": 128.8, "mean_absolute_difference_in_changes_between_members_as_percent_of_their_mean_size": 66.7}}}, {"quantity": "the adsorption energy, in eV", "methods_and_checks": ["Plane-wave PAW DFT on slabs in VASP 6.6.1, with no zero-point terms. A learned potential proposed the structures, r²SCAN+rVV10 converged them, and any other method is a single point on those. Where 17 saddles from the same search were set against experiments, mostly for small molecules on silicon and metals, r²SCAN+rVV10's energy from the gas was off by 0.38 eV on average (70% of their mean size), and too low in 16. Against seven measured activation energies of eliminations from silanes, halodisilanes and germanes in the gas, r²SCAN+rVV10 with zero-point terms was off by 0.18 eV on average (8%), and missed our mark on the changes between like reactions (0.28 eV off, or about 100% of their mean size). On those molecules ωB97M-V (7%) and CCSD(T) (5%) met our marks. The highest step of one atom's removal didn't predict the measured activation energies of eight whole etches of Si and SiO₂, and missed our mark. Three of those, all by halogens or their atoms, had a stage for which no path to a stable product was found, and the other five were off by 0.8 eV on average (about 80%). These checks, and any counts of repeated searches, are from calculations in our DFT code, another code. The quickest 26 of 28 steps that were searched afresh in both codes had the same sort of outcome, though in one a search found only a part of the path. Their r²SCAN+rVV10 barriers and other energies differed by a mean 0.018 eV (under 2%), and by at most 0.05 eV but for two reaction energies (0.13 and 0.28 eV), whose searches probably found different products. The other 2 weren't compared. RPBE has no dispersion term, so can put a state that dispersion binds, as it does a large adsorbed molecule, far too high. The methods' agreement is therefore also counted without it."], "members": [{"member": "HF", "note": "Its own record lists a doubt. Its path starts with one bond already parted, for which no saddle was located.", "r²SCAN+rVV10": -1.82, "HSE06-D3(BJ)": -1.64, "rev-vdW-DF2": -1.72, "RPBE": -1.01}, {"member": "H₂O", "note": "Its own record lists a doubt.", "r²SCAN+rVV10": -1.72, "HSE06-D3(BJ)": -1.58, "rev-vdW-DF2": -1.64, "RPBE": -0.91}, {"member": "NH₃", "note": "Its own record lists a doubt. Its path starts with one bond already parted, for which no saddle was located. In its adsorbed complex a proton is shared or has passed to a base.", "r²SCAN+rVV10": -1.86, "HSE06-D3(BJ)": -1.74, "rev-vdW-DF2": -1.8, "RPBE": -0.97}, {"member": "a group of the surface", "note": "Its own record lists a doubt.", "r²SCAN+rVV10": -0.99, "HSE06-D3(BJ)": -0.92, "rev-vdW-DF2": -0.94, "RPBE": -0.61}, {"member": "none", "note": "Its own record lists a doubt.", "r²SCAN+rVV10": -0.99, "HSE06-D3(BJ)": -0.92, "rev-vdW-DF2": -0.94, "RPBE": -0.61}], "agreement": {"margin": 0.03, "all methods but RPBE": {"on_each_member's_sign": {"agree": 5, "disagree": 0}, "on_each_pair's_order": {"agree": 9, "disagree": 0, "too_close_to_tell": 1}}, "all methods": {"on_each_member's_sign": {"agree": 5, "disagree": 0}, "on_each_pair's_order": {"agree": 8, "disagree": 1, "too_close_to_tell": 1}}, "HSE06-D3(BJ) against r²SCAN+rVV10": {"on_each_member's_sign": {"agree": 5, "disagree": 0}, "on_each_pair's_order": {"agree": 9, "disagree": 0, "too_close_to_tell": 1}, "mean_difference": 0.116, "mean_absolute_difference_as_percent_of_the_mean_size": 7.9, "mean_absolute_difference_in_changes_between_members_as_percent_of_their_mean_size": 11.3}, "rev-vdW-DF2 against r²SCAN+rVV10": {"on_each_member's_sign": {"agree": 5, "disagree": 0}, "on_each_pair's_order": {"agree": 9, "disagree": 0, "too_close_to_tell": 1}, "mean_difference": 0.068, "mean_absolute_difference_as_percent_of_the_mean_size": 4.6, "mean_absolute_difference_in_changes_between_members_as_percent_of_their_mean_size": 5.1}, "RPBE against r²SCAN+rVV10": {"on_each_member's_sign": {"agree": 5, "disagree": 0}, "on_each_pair's_order": {"agree": 8, "disagree": 1, "too_close_to_tell": 1}, "mean_difference": 0.654, "mean_absolute_difference_as_percent_of_the_mean_size": 44.3, "mean_absolute_difference_in_changes_between_members_as_percent_of_their_mean_size": 56.4}}}, {"quantity": "the reaction energy, in eV", "methods_and_checks": ["Plane-wave PAW DFT on slabs in VASP 6.6.1, with no zero-point terms. A learned potential proposed the structures, r²SCAN+rVV10 converged them, and any other method is a single point on those. Where 17 saddles from the same search were set against experiments, mostly for small molecules on silicon and metals, r²SCAN+rVV10's energy from the gas was off by 0.38 eV on average (70% of their mean size), and too low in 16. Against seven measured activation energies of eliminations from silanes, halodisilanes and germanes in the gas, r²SCAN+rVV10 with zero-point terms was off by 0.18 eV on average (8%), and missed our mark on the changes between like reactions (0.28 eV off, or about 100% of their mean size). On those molecules ωB97M-V (7%) and CCSD(T) (5%) met our marks. The highest step of one atom's removal didn't predict the measured activation energies of eight whole etches of Si and SiO₂, and missed our mark. Three of those, all by halogens or their atoms, had a stage for which no path to a stable product was found, and the other five were off by 0.8 eV on average (about 80%). These checks, and any counts of repeated searches, are from calculations in our DFT code, another code. The quickest 26 of 28 steps that were searched afresh in both codes had the same sort of outcome, though in one a search found only a part of the path. Their r²SCAN+rVV10 barriers and other energies differed by a mean 0.018 eV (under 2%), and by at most 0.05 eV but for two reaction energies (0.13 and 0.28 eV), whose searches probably found different products. The other 2 weren't compared. RPBE has no dispersion term, so can put a state that dispersion binds, as it does a large adsorbed molecule, far too high. The methods' agreement is therefore also counted without it. A relay comes back unchanged, so it can't change this energy. Any differences here only show which forms of the surface and the product each case's search found."], "members": [{"member": "HF", "note": "Its own record lists a doubt.", "r²SCAN+rVV10": -0.92, "HSE06-D3(BJ)": -0.83, "rev-vdW-DF2": -0.83, "RPBE": -0.94}, {"member": "H₂O", "note": "Its own record lists a doubt.", "r²SCAN+rVV10": -0.91, "HSE06-D3(BJ)": -0.82, "rev-vdW-DF2": -0.83, "RPBE": -0.94}, {"member": "NH₃", "note": "Its own record lists a doubt. In its adsorbed complex a proton is shared or has passed to a base.", "r²SCAN+rVV10": -0.91, "HSE06-D3(BJ)": -0.82, "rev-vdW-DF2": -0.84, "RPBE": -0.95}, {"member": "a group of the surface", "note": "Its own record lists a doubt.", "r²SCAN+rVV10": -0.91, "HSE06-D3(BJ)": -0.82, "rev-vdW-DF2": -0.81, "RPBE": -0.92}, {"member": "none", "note": "Its own record lists a doubt.", "r²SCAN+rVV10": -0.92, "HSE06-D3(BJ)": -0.83, "rev-vdW-DF2": -0.83, "RPBE": -0.94}], "agreement": {"margin": 0.03, "all methods but RPBE": {"on_each_member's_sign": {"agree": 5, "disagree": 0}, "on_each_pair's_order": {"agree": 0, "disagree": 0, "too_close_to_tell": 10}}, "all methods": {"on_each_member's_sign": {"agree": 5, "disagree": 0}, "on_each_pair's_order": {"agree": 0, "disagree": 0, "too_close_to_tell": 10}}, "HSE06-D3(BJ) against r²SCAN+rVV10": {"on_each_member's_sign": {"agree": 5, "disagree": 0}, "on_each_pair's_order": {"agree": 0, "disagree": 0, "too_close_to_tell": 10}, "mean_difference": 0.09, "mean_absolute_difference_as_percent_of_the_mean_size": 9.8, "mean_absolute_difference_in_changes_between_members_as_percent_of_their_mean_size": null}, "rev-vdW-DF2 against r²SCAN+rVV10": {"on_each_member's_sign": {"agree": 5, "disagree": 0}, "on_each_pair's_order": {"agree": 0, "disagree": 0, "too_close_to_tell": 10}, "mean_difference": 0.086, "mean_absolute_difference_as_percent_of_the_mean_size": 9.4, "mean_absolute_difference_in_changes_between_members_as_percent_of_their_mean_size": null}, "RPBE against r²SCAN+rVV10": {"on_each_member's_sign": {"agree": 5, "disagree": 0}, "on_each_pair's_order": {"agree": 0, "disagree": 0, "too_close_to_tell": 10}, "mean_difference": -0.024, "mean_absolute_difference_as_percent_of_the_mean_size": 2.6, "mean_absolute_difference_in_changes_between_members_as_percent_of_their_mean_size": null}}}]}